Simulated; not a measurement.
{"series": "2 H, at the vacancy that O79 leaves in a stack of amorphous Al₂O₃ on amorphous InGa₃Zn₂O₈, and in stacks made from the same glass, by the channel's share of In among In and Ga", "what_changes": "the channel's share of In among In and Ga, and with it the glass's own bonds and built-in field, as it rearranged when its cations were replaced. So a change between members is partly an accident of this small cell, and needn't have the sign of the mean over a film", "about": "These values are gathered from the members' own records, and the series may have further members that aren't given here. A pair of members is compared in the methods that have both. The methods disagree on it if two put it in opposite orders, each by more than any stated margin, and it's otherwise too close to tell if one is within that margin. Signs are counted likewise. A percentage is null where the mean size is within the margin. Agreement between methods doesn't show that they're right.", "quantities": [{"quantity": "the binding energy against the free atoms or radicals, in eV, with the Fermi level at mid-gap in the material that each member names", "methods_and_checks": [{"for": ["25%: a vacancy of O, with amorphous InGa₃Zn₂O₈", "75%: a vacancy of O, with amorphous In₃GaZn₂O₈"], "about": "Plane-wave PAW DFT, with waves that fade out about a cutoff of 510 eV and end at 561, the one k-point (¼, ¼, ¼) and 0.01 eV of Gaussian smearing. The meta-GGA r²SCAN and the screened hybrid HSE06 each relaxed all the atoms, at a fixed lattice. The learned potential PET-MAD proposed the forms. Each defect is in its lowest held charge, and a group such as OH is whole unless a note says otherwise. A layer's band edges are calculated apart, in the same functional on a k-mesh, and lined up by the potential at its inner atoms. They are the bulk material's, and lack a thin layer's confinement, though a monolayer's are those of the lone sheet. A crystal's have r²SCAN's shift from spin–orbit coupling, which nothing else has, and a glass's lie in the tails of its bands. Against 10 measured activation energies of H₂'s reaction with dangling bonds and of the H's loss, with zero-point terms, HSE06 was 0.35 eV off on average (16% of their size). That missed our marks, but beat predicting no change between like cases. The others' mean misses were: HISS 0.36 eV (17%), r²SCAN 0.39 eV (18%). At the Si and Ge of a channel, its barriers counted from H₂ in the gas were on average 0.33 eV too low (21%), and its energies to free an H atom 0.48 eV too high (18%). Some of the measured barriers count from H₂ dissolved in the oxide, which could move that first error by 0.1 eV (6%) either way. Those are all in Si, SiGe, SiC or SiO₂, and no other material's, passivant's or step's energy was checked. r²SCAN's anharmonic X–H stretches were on average 2.6% from 12 measured ones, some of them on free surfaces. That failed our check, as it did no better between like cases than predicting no change. Against 10 measured levels of dangling bonds at Si and SiC under SiO₂, HSE06 was 0.58 eV off on average (28% of the gap). That failed our check, as it did no better between like cases than predicting no change. On Si its +1/0 levels were on average 0.31 eV too low (28%), and its 0/−1 levels 0.13 eV too high (12%). On SiC those of a C adatom over a second-layer C, which may not be the measured centre, were 2.01 eV too high (62%). Against 46 measured levels of main-group defects in bulk crystals, placed in the middle of such stacks' channels, HSE06 gave a value for 43, and was 0.13 eV off on average (7% of the gap). That missed our marks, but beat predicting no change between like cases. Against 24 measured levels of transition metals placed likewise, HSE06 was 0.18 eV off on average (13% of the gap). That passed our check. Against 9 measured levels in insulators, which are less surely assigned, HSE06 gave a value for 7, and was 0.54 eV off on average (8% of the insulator's calculated gap), mostly too low. That missed our marks, but beat predicting no change between like cases. Against 36 measured valence offsets at insulators, HSE06 was 0.73 eV off on average (36% of their size), mostly too low. That missed our marks, but beat predicting no change between like cases. HSE06's isotropic hyperfine couplings were a median of 22% from 9 measured ones. That missed our marks, but beat predicting no change between like cases."}, {"for": ["50%: a vacancy of O, with amorphous InGaZnO₄"], "about": "Plane-wave PAW DFT, with waves that fade out about a cutoff of 510 eV and end at 561, the one k-point (¼, ¼, ¼) and 0.01 eV of Gaussian smearing. The meta-GGA r²SCAN and the screened hybrid HSE06 each relaxed all the atoms, at a fixed lattice. The learned potential PET-MAD proposed the forms. Each defect is in its lowest held charge, and a group such as OH is whole unless a note says otherwise. A layer's band edges are calculated apart, in the same functional on a k-mesh, and lined up by the potential at its inner atoms. They are the bulk material's, and lack a thin layer's confinement, though a monolayer's are those of the lone sheet. A crystal's have r²SCAN's shift from spin–orbit coupling, which nothing else has, and a glass's lie in the tails of its bands. Against 10 measured activation energies of H₂'s reaction with dangling bonds and of the H's loss, with zero-point terms, HSE06 was 0.35 eV off on average (16% of their size). That missed our marks, but beat predicting no change between like cases. The others' mean misses were: HISS 0.36 eV (17%), r²SCAN 0.39 eV (18%). At the Si and Ge of a channel, its barriers counted from H₂ in the gas were on average 0.33 eV too low (21%), and its energies to free an H atom 0.48 eV too high (18%). Some of the measured barriers count from H₂ dissolved in the oxide, which could move that first error by 0.1 eV (6%) either way. Those are all in Si, SiGe, SiC or SiO₂, and no other material's, passivant's or step's energy was checked. r²SCAN's anharmonic X–H stretches were on average 2.6% from 12 measured ones, some of them on free surfaces. That failed our check, as it did no better between like cases than predicting no change. Against 10 measured levels of dangling bonds at Si and SiC under SiO₂, HSE06 was 0.58 eV off on average (28% of the gap). That failed our check, as it did no better between like cases than predicting no change. On Si its +1/0 levels were on average 0.31 eV too low (28%), and its 0/−1 levels 0.13 eV too high (12%). On SiC those of a C adatom over a second-layer C, which may not be the measured centre, were 2.01 eV too high (62%). Against 46 measured levels of main-group defects in bulk crystals, placed in the middle of such stacks' channels, HSE06 gave a value for 43, and was 0.13 eV off on average (7% of the gap). That missed our marks, but beat predicting no change between like cases. Against 24 measured levels of transition metals placed likewise, HSE06 was 0.18 eV off on average (13% of the gap). That passed our check. Against 9 measured levels in insulators, which are less surely assigned, HSE06 gave a value for 7, and was 0.54 eV off on average (8% of the insulator's calculated gap), mostly too low. That missed our marks, but beat predicting no change between like cases. Against 36 measured valence offsets at insulators, HSE06 was 0.73 eV off on average (36% of their size), mostly too low. That missed our marks, but beat predicting no change between like cases. HSE06's isotropic hyperfine couplings were a median of 22% from 9 measured ones. That missed our marks, but beat predicting no change between like cases. For amorphous Al₂O₃ on amorphous InGaZnO₄, the HSE06 barrier for holes from amorphous InGaZnO₄ into amorphous Al₂O₃, as a mean over its interfaces, is 1.21 eV (127%) under one laboratory's measurement, and has the opposite sign, so which side's band edge is the higher is probably wrong here."}], "members": [{"member": "25%: a vacancy of O, with amorphous InGa₃Zn₂O₈", "note": "At mid-gap HSE06 has the charge +2 when bare, and +4 with the passivant. In HSE06's charge +4 the passivant has left the vacancy's neighbours, and bonds only to O217 and O212. That charge's energies and levels are those of the open vacancy with the passivant beside it. In HSE06's charge +3 the passivant has left the vacancy's neighbours, and bonds only to O196 and O71. That charge's energies and levels are those of the open vacancy with the passivant beside it. Bare: In charge +1 the atoms ended in different forms in HSE06 and r²SCAN, so part of their difference is one of structure. With the passivant: In charge +3 the atoms ended in different forms in HSE06 and r²SCAN, so part of their difference is one of structure.", "HSE06": 7.1, "HISS": 7.36, "r²SCAN": 6.51}, {"member": "50%: a vacancy of O, with amorphous InGaZnO₄", "note": "At mid-gap HSE06 has the charge +2 when bare, and +4 with the passivant. In HSE06's charge +4 the passivant has left the vacancy's neighbours, and bonds only to O71 and O212. That charge's energies and levels are those of the open vacancy with the passivant beside it. Bare: In r²SCAN charge +2 lies 0.55 eV lower, by its relaxation alone, once the defect has moved to a site nearby, which isn't counted here.", "HSE06": 7.33, "HISS": 7.53, "r²SCAN": 6.76}, {"member": "75%: a vacancy of O, with amorphous In₃GaZn₂O₈", "note": "At mid-gap HSE06 has the charge +2 when bare, and +4 with the passivant. In HSE06's charge +4 the passivant has left the vacancy's neighbours, and bonds only to O205 and O212. That charge's energies and levels are those of the open vacancy with the passivant beside it. Bare: In r²SCAN charge +2 lies 0.52 eV lower, by its relaxation alone, once the defect has moved to a site nearby, which isn't counted here. ", "HSE06": 6.46, "HISS": 6.66, "r²SCAN": 5.83}], "agreement": {"margin": 0.05, "all methods": {"on_each_member's_sign": {"agree": 3, "disagree": 0}, "on_each_pair's_order": {"agree": 3, "disagree": 0}}, "HISS against HSE06": {"on_each_member's_sign": {"agree": 3, "disagree": 0}, "on_each_pair's_order": {"agree": 3, "disagree": 0}, "mean_difference": 0.22, "mean_absolute_difference_as_percent_of_the_mean_size": 3.2, "mean_absolute_difference_in_changes_between_members_as_percent_of_their_mean_size": 6.9}, "r²SCAN against HSE06": {"on_each_member's_sign": {"agree": 3, "disagree": 0}, "on_each_pair's_order": {"agree": 3, "disagree": 0}, "mean_difference": -0.597, "mean_absolute_difference_as_percent_of_the_mean_size": 8.6, "mean_absolute_difference_in_changes_between_members_as_percent_of_their_mean_size": 6.9}}}, {"quantity": "the energy that passivation takes up, in eV, with atoms exchanged with their elements and the Fermi level at mid-gap in the material that each member names", "methods_and_checks": [{"for": ["25%: a vacancy of O, with amorphous InGa₃Zn₂O₈", "75%: a vacancy of O, with amorphous In₃GaZn₂O₈"], "about": "Plane-wave PAW DFT, with waves that fade out about a cutoff of 510 eV and end at 561, the one k-point (¼, ¼, ¼) and 0.01 eV of Gaussian smearing. The meta-GGA r²SCAN and the screened hybrid HSE06 each relaxed all the atoms, at a fixed lattice. The learned potential PET-MAD proposed the forms. Each defect is in its lowest held charge, and a group such as OH is whole unless a note says otherwise. A layer's band edges are calculated apart, in the same functional on a k-mesh, and lined up by the potential at its inner atoms. They are the bulk material's, and lack a thin layer's confinement, though a monolayer's are those of the lone sheet. A crystal's have r²SCAN's shift from spin–orbit coupling, which nothing else has, and a glass's lie in the tails of its bands. Against 10 measured activation energies of H₂'s reaction with dangling bonds and of the H's loss, with zero-point terms, HSE06 was 0.35 eV off on average (16% of their size). That missed our marks, but beat predicting no change between like cases. The others' mean misses were: HISS 0.36 eV (17%), r²SCAN 0.39 eV (18%). At the Si and Ge of a channel, its barriers counted from H₂ in the gas were on average 0.33 eV too low (21%), and its energies to free an H atom 0.48 eV too high (18%). Some of the measured barriers count from H₂ dissolved in the oxide, which could move that first error by 0.1 eV (6%) either way. Those are all in Si, SiGe, SiC or SiO₂, and no other material's, passivant's or step's energy was checked. r²SCAN's anharmonic X–H stretches were on average 2.6% from 12 measured ones, some of them on free surfaces. That failed our check, as it did no better between like cases than predicting no change. Against 10 measured levels of dangling bonds at Si and SiC under SiO₂, HSE06 was 0.58 eV off on average (28% of the gap). That failed our check, as it did no better between like cases than predicting no change. On Si its +1/0 levels were on average 0.31 eV too low (28%), and its 0/−1 levels 0.13 eV too high (12%). On SiC those of a C adatom over a second-layer C, which may not be the measured centre, were 2.01 eV too high (62%). Against 46 measured levels of main-group defects in bulk crystals, placed in the middle of such stacks' channels, HSE06 gave a value for 43, and was 0.13 eV off on average (7% of the gap). That missed our marks, but beat predicting no change between like cases. Against 24 measured levels of transition metals placed likewise, HSE06 was 0.18 eV off on average (13% of the gap). That passed our check. Against 9 measured levels in insulators, which are less surely assigned, HSE06 gave a value for 7, and was 0.54 eV off on average (8% of the insulator's calculated gap), mostly too low. That missed our marks, but beat predicting no change between like cases. Against 36 measured valence offsets at insulators, HSE06 was 0.73 eV off on average (36% of their size), mostly too low. That missed our marks, but beat predicting no change between like cases. HSE06's isotropic hyperfine couplings were a median of 22% from 9 measured ones. That missed our marks, but beat predicting no change between like cases."}, {"for": ["50%: a vacancy of O, with amorphous InGaZnO₄"], "about": "Plane-wave PAW DFT, with waves that fade out about a cutoff of 510 eV and end at 561, the one k-point (¼, ¼, ¼) and 0.01 eV of Gaussian smearing. The meta-GGA r²SCAN and the screened hybrid HSE06 each relaxed all the atoms, at a fixed lattice. The learned potential PET-MAD proposed the forms. Each defect is in its lowest held charge, and a group such as OH is whole unless a note says otherwise. A layer's band edges are calculated apart, in the same functional on a k-mesh, and lined up by the potential at its inner atoms. They are the bulk material's, and lack a thin layer's confinement, though a monolayer's are those of the lone sheet. A crystal's have r²SCAN's shift from spin–orbit coupling, which nothing else has, and a glass's lie in the tails of its bands. Against 10 measured activation energies of H₂'s reaction with dangling bonds and of the H's loss, with zero-point terms, HSE06 was 0.35 eV off on average (16% of their size). That missed our marks, but beat predicting no change between like cases. The others' mean misses were: HISS 0.36 eV (17%), r²SCAN 0.39 eV (18%). At the Si and Ge of a channel, its barriers counted from H₂ in the gas were on average 0.33 eV too low (21%), and its energies to free an H atom 0.48 eV too high (18%). Some of the measured barriers count from H₂ dissolved in the oxide, which could move that first error by 0.1 eV (6%) either way. Those are all in Si, SiGe, SiC or SiO₂, and no other material's, passivant's or step's energy was checked. r²SCAN's anharmonic X–H stretches were on average 2.6% from 12 measured ones, some of them on free surfaces. That failed our check, as it did no better between like cases than predicting no change. Against 10 measured levels of dangling bonds at Si and SiC under SiO₂, HSE06 was 0.58 eV off on average (28% of the gap). That failed our check, as it did no better between like cases than predicting no change. On Si its +1/0 levels were on average 0.31 eV too low (28%), and its 0/−1 levels 0.13 eV too high (12%). On SiC those of a C adatom over a second-layer C, which may not be the measured centre, were 2.01 eV too high (62%). Against 46 measured levels of main-group defects in bulk crystals, placed in the middle of such stacks' channels, HSE06 gave a value for 43, and was 0.13 eV off on average (7% of the gap). That missed our marks, but beat predicting no change between like cases. Against 24 measured levels of transition metals placed likewise, HSE06 was 0.18 eV off on average (13% of the gap). That passed our check. Against 9 measured levels in insulators, which are less surely assigned, HSE06 gave a value for 7, and was 0.54 eV off on average (8% of the insulator's calculated gap), mostly too low. That missed our marks, but beat predicting no change between like cases. Against 36 measured valence offsets at insulators, HSE06 was 0.73 eV off on average (36% of their size), mostly too low. That missed our marks, but beat predicting no change between like cases. HSE06's isotropic hyperfine couplings were a median of 22% from 9 measured ones. That missed our marks, but beat predicting no change between like cases. For amorphous Al₂O₃ on amorphous InGaZnO₄, the HSE06 barrier for holes from amorphous InGaZnO₄ into amorphous Al₂O₃, as a mean over its interfaces, is 1.21 eV (127%) under one laboratory's measurement, and has the opposite sign, so which side's band edge is the higher is probably wrong here."}], "members": [{"member": "25%: a vacancy of O, with amorphous InGa₃Zn₂O₈", "note": "At mid-gap HSE06 has the charge +2 when bare, and +4 with the passivant. In HSE06's charge +4 the passivant has left the vacancy's neighbours, and bonds only to O217 and O212. That charge's energies and levels are those of the open vacancy with the passivant beside it. In HSE06's charge +3 the passivant has left the vacancy's neighbours, and bonds only to O196 and O71. That charge's energies and levels are those of the open vacancy with the passivant beside it. Bare: In charge +1 the atoms ended in different forms in HSE06 and r²SCAN, so part of their difference is one of structure. With the passivant: In charge +3 the atoms ended in different forms in HSE06 and r²SCAN, so part of their difference is one of structure.", "HSE06": -2.57, "HISS": -2.84, "r²SCAN": -1.84}, {"member": "50%: a vacancy of O, with amorphous InGaZnO₄", "note": "At mid-gap HSE06 has the charge +2 when bare, and +4 with the passivant. In HSE06's charge +4 the passivant has left the vacancy's neighbours, and bonds only to O71 and O212. That charge's energies and levels are those of the open vacancy with the passivant beside it. Bare: In r²SCAN charge +2 lies 0.55 eV lower, by its relaxation alone, once the defect has moved to a site nearby, which isn't counted here.", "HSE06": -2.8, "HISS": -3.0, "r²SCAN": -2.09}, {"member": "75%: a vacancy of O, with amorphous In₃GaZn₂O₈", "note": "At mid-gap HSE06 has the charge +2 when bare, and +4 with the passivant. In HSE06's charge +4 the passivant has left the vacancy's neighbours, and bonds only to O205 and O212. That charge's energies and levels are those of the open vacancy with the passivant beside it. Bare: In r²SCAN charge +2 lies 0.52 eV lower, by its relaxation alone, once the defect has moved to a site nearby, which isn't counted here. ", "HSE06": -1.93, "HISS": -2.13}]}, {"quantity": "the level +4/+2 with the passivant, in eV over the valence edge of the material that each member names", "methods_and_checks": [{"for": ["25%: a vacancy of O, with amorphous InGa₃Zn₂O₈", "75%: a vacancy of O, with amorphous In₃GaZn₂O₈"], "about": "Plane-wave PAW DFT, with waves that fade out about a cutoff of 510 eV and end at 561, the one k-point (¼, ¼, ¼) and 0.01 eV of Gaussian smearing. The meta-GGA r²SCAN and the screened hybrid HSE06 each relaxed all the atoms, at a fixed lattice. The learned potential PET-MAD proposed the forms. Each defect is in its lowest held charge, and a group such as OH is whole unless a note says otherwise. A layer's band edges are calculated apart, in the same functional on a k-mesh, and lined up by the potential at its inner atoms. They are the bulk material's, and lack a thin layer's confinement, though a monolayer's are those of the lone sheet. A crystal's have r²SCAN's shift from spin–orbit coupling, which nothing else has, and a glass's lie in the tails of its bands. Against 10 measured activation energies of H₂'s reaction with dangling bonds and of the H's loss, with zero-point terms, HSE06 was 0.35 eV off on average (16% of their size). That missed our marks, but beat predicting no change between like cases. The others' mean misses were: HISS 0.36 eV (17%), r²SCAN 0.39 eV (18%). At the Si and Ge of a channel, its barriers counted from H₂ in the gas were on average 0.33 eV too low (21%), and its energies to free an H atom 0.48 eV too high (18%). Some of the measured barriers count from H₂ dissolved in the oxide, which could move that first error by 0.1 eV (6%) either way. Those are all in Si, SiGe, SiC or SiO₂, and no other material's, passivant's or step's energy was checked. r²SCAN's anharmonic X–H stretches were on average 2.6% from 12 measured ones, some of them on free surfaces. That failed our check, as it did no better between like cases than predicting no change. Against 10 measured levels of dangling bonds at Si and SiC under SiO₂, HSE06 was 0.58 eV off on average (28% of the gap). That failed our check, as it did no better between like cases than predicting no change. On Si its +1/0 levels were on average 0.31 eV too low (28%), and its 0/−1 levels 0.13 eV too high (12%). On SiC those of a C adatom over a second-layer C, which may not be the measured centre, were 2.01 eV too high (62%). Against 46 measured levels of main-group defects in bulk crystals, placed in the middle of such stacks' channels, HSE06 gave a value for 43, and was 0.13 eV off on average (7% of the gap). That missed our marks, but beat predicting no change between like cases. Against 24 measured levels of transition metals placed likewise, HSE06 was 0.18 eV off on average (13% of the gap). That passed our check. Against 9 measured levels in insulators, which are less surely assigned, HSE06 gave a value for 7, and was 0.54 eV off on average (8% of the insulator's calculated gap), mostly too low. That missed our marks, but beat predicting no change between like cases. Against 36 measured valence offsets at insulators, HSE06 was 0.73 eV off on average (36% of their size), mostly too low. That missed our marks, but beat predicting no change between like cases. HSE06's isotropic hyperfine couplings were a median of 22% from 9 measured ones. That missed our marks, but beat predicting no change between like cases."}, {"for": ["50%: a vacancy of O, with amorphous InGaZnO₄"], "about": "Plane-wave PAW DFT, with waves that fade out about a cutoff of 510 eV and end at 561, the one k-point (¼, ¼, ¼) and 0.01 eV of Gaussian smearing. The meta-GGA r²SCAN and the screened hybrid HSE06 each relaxed all the atoms, at a fixed lattice. The learned potential PET-MAD proposed the forms. Each defect is in its lowest held charge, and a group such as OH is whole unless a note says otherwise. A layer's band edges are calculated apart, in the same functional on a k-mesh, and lined up by the potential at its inner atoms. They are the bulk material's, and lack a thin layer's confinement, though a monolayer's are those of the lone sheet. A crystal's have r²SCAN's shift from spin–orbit coupling, which nothing else has, and a glass's lie in the tails of its bands. Against 10 measured activation energies of H₂'s reaction with dangling bonds and of the H's loss, with zero-point terms, HSE06 was 0.35 eV off on average (16% of their size). That missed our marks, but beat predicting no change between like cases. The others' mean misses were: HISS 0.36 eV (17%), r²SCAN 0.39 eV (18%). At the Si and Ge of a channel, its barriers counted from H₂ in the gas were on average 0.33 eV too low (21%), and its energies to free an H atom 0.48 eV too high (18%). Some of the measured barriers count from H₂ dissolved in the oxide, which could move that first error by 0.1 eV (6%) either way. Those are all in Si, SiGe, SiC or SiO₂, and no other material's, passivant's or step's energy was checked. r²SCAN's anharmonic X–H stretches were on average 2.6% from 12 measured ones, some of them on free surfaces. That failed our check, as it did no better between like cases than predicting no change. Against 10 measured levels of dangling bonds at Si and SiC under SiO₂, HSE06 was 0.58 eV off on average (28% of the gap). That failed our check, as it did no better between like cases than predicting no change. On Si its +1/0 levels were on average 0.31 eV too low (28%), and its 0/−1 levels 0.13 eV too high (12%). On SiC those of a C adatom over a second-layer C, which may not be the measured centre, were 2.01 eV too high (62%). Against 46 measured levels of main-group defects in bulk crystals, placed in the middle of such stacks' channels, HSE06 gave a value for 43, and was 0.13 eV off on average (7% of the gap). That missed our marks, but beat predicting no change between like cases. Against 24 measured levels of transition metals placed likewise, HSE06 was 0.18 eV off on average (13% of the gap). That passed our check. Against 9 measured levels in insulators, which are less surely assigned, HSE06 gave a value for 7, and was 0.54 eV off on average (8% of the insulator's calculated gap), mostly too low. That missed our marks, but beat predicting no change between like cases. Against 36 measured valence offsets at insulators, HSE06 was 0.73 eV off on average (36% of their size), mostly too low. That missed our marks, but beat predicting no change between like cases. HSE06's isotropic hyperfine couplings were a median of 22% from 9 measured ones. That missed our marks, but beat predicting no change between like cases. For amorphous Al₂O₃ on amorphous InGaZnO₄, the HSE06 barrier for holes from amorphous InGaZnO₄ into amorphous Al₂O₃, as a mean over its interfaces, is 1.21 eV (127%) under one laboratory's measurement, and has the opposite sign, so which side's band edge is the higher is probably wrong here."}], "members": [{"member": "25%: a vacancy of O, with amorphous InGa₃Zn₂O₈", "note": "In HSE06's charge +4 the passivant has left the vacancy's neighbours, and bonds only to O217 and O212. That charge's energies and levels are those of the open vacancy with the passivant beside it. In HSE06's charge +3 the passivant has left the vacancy's neighbours, and bonds only to O196 and O71. That charge's energies and levels are those of the open vacancy with the passivant beside it. Bare: In charge +1 the atoms ended in different forms in HSE06 and r²SCAN, so part of their difference is one of structure. With the passivant: In charge +3 the atoms ended in different forms in HSE06 and r²SCAN, so part of their difference is one of structure.", "HSE06": 2.04, "HISS": 2.57, "TASK": 1.09, "r²SCAN": 1.09}, {"member": "50%: a vacancy of O, with amorphous InGaZnO₄", "note": "In HSE06's charge +4 the passivant has left the vacancy's neighbours, and bonds only to O71 and O212. That charge's energies and levels are those of the open vacancy with the passivant beside it. Bare: In r²SCAN charge +2 lies 0.55 eV lower, by its relaxation alone, once the defect has moved to a site nearby, which isn't counted here.", "HSE06": 2.19, "HISS": 2.72, "TASK": 1.24, "r²SCAN": 1.25}, {"member": "75%: a vacancy of O, with amorphous In₃GaZn₂O₈", "note": "In HSE06's charge +4 the passivant has left the vacancy's neighbours, and bonds only to O205 and O212. That charge's energies and levels are those of the open vacancy with the passivant beside it. Bare: In r²SCAN charge +2 lies 0.52 eV lower, by its relaxation alone, once the defect has moved to a site nearby, which isn't counted here. ", "HSE06": 1.7, "HISS": 2.26, "TASK": 0.61, "r²SCAN": 0.79}], "agreement": {"margin": 0.05, "HISS against HSE06": {"on_each_member's_sign": {"agree": 3, "disagree": 0}, "on_each_pair's_order": {"agree": 3, "disagree": 0}, "mean_difference": 0.54, "mean_absolute_difference_as_percent_of_the_mean_size": 27.3, "mean_absolute_difference_in_changes_between_members_as_percent_of_their_mean_size": 6.1}, "TASK against HSE06": {"on_each_member's_sign": {"agree": 3, "disagree": 0}, "on_each_pair's_order": {"agree": 3, "disagree": 0}, "mean_difference": -0.997, "mean_absolute_difference_as_percent_of_the_mean_size": 50.4, "mean_absolute_difference_in_changes_between_members_as_percent_of_their_mean_size": 28.6}, "r²SCAN against HSE06": {"on_each_member's_sign": {"agree": 3, "disagree": 0}, "on_each_pair's_order": {"agree": 3, "disagree": 0}, "mean_difference": -0.933, "mean_absolute_difference_as_percent_of_the_mean_size": 47.2, "mean_absolute_difference_in_changes_between_members_as_percent_of_their_mean_size": 8.2}}}, {"quantity": "the level +2/+1 with the passivant, in eV over the valence edge of the material that each member names", "methods_and_checks": ["Plane-wave PAW DFT, with waves that fade out about a cutoff of 510 eV and end at 561, the one k-point (¼, ¼, ¼) and 0.01 eV of Gaussian smearing. The meta-GGA r²SCAN and the screened hybrid HSE06 each relaxed all the atoms, at a fixed lattice. The learned potential PET-MAD proposed the forms. Each defect is in its lowest held charge, and a group such as OH is whole unless a note says otherwise. A layer's band edges are calculated apart, in the same functional on a k-mesh, and lined up by the potential at its inner atoms. They are the bulk material's, and lack a thin layer's confinement, though a monolayer's are those of the lone sheet. A crystal's have r²SCAN's shift from spin–orbit coupling, which nothing else has, and a glass's lie in the tails of its bands. Against 10 measured activation energies of H₂'s reaction with dangling bonds and of the H's loss, with zero-point terms, HSE06 was 0.35 eV off on average (16% of their size). That missed our marks, but beat predicting no change between like cases. The others' mean misses were: HISS 0.36 eV (17%), r²SCAN 0.39 eV (18%). At the Si and Ge of a channel, its barriers counted from H₂ in the gas were on average 0.33 eV too low (21%), and its energies to free an H atom 0.48 eV too high (18%). Some of the measured barriers count from H₂ dissolved in the oxide, which could move that first error by 0.1 eV (6%) either way. Those are all in Si, SiGe, SiC or SiO₂, and no other material's, passivant's or step's energy was checked. r²SCAN's anharmonic X–H stretches were on average 2.6% from 12 measured ones, some of them on free surfaces. That failed our check, as it did no better between like cases than predicting no change. Against 10 measured levels of dangling bonds at Si and SiC under SiO₂, HSE06 was 0.58 eV off on average (28% of the gap). That failed our check, as it did no better between like cases than predicting no change. On Si its +1/0 levels were on average 0.31 eV too low (28%), and its 0/−1 levels 0.13 eV too high (12%). On SiC those of a C adatom over a second-layer C, which may not be the measured centre, were 2.01 eV too high (62%). Against 46 measured levels of main-group defects in bulk crystals, placed in the middle of such stacks' channels, HSE06 gave a value for 43, and was 0.13 eV off on average (7% of the gap). That missed our marks, but beat predicting no change between like cases. Against 24 measured levels of transition metals placed likewise, HSE06 was 0.18 eV off on average (13% of the gap). That passed our check. Against 9 measured levels in insulators, which are less surely assigned, HSE06 gave a value for 7, and was 0.54 eV off on average (8% of the insulator's calculated gap), mostly too low. That missed our marks, but beat predicting no change between like cases. Against 36 measured valence offsets at insulators, HSE06 was 0.73 eV off on average (36% of their size), mostly too low. That missed our marks, but beat predicting no change between like cases. HSE06's isotropic hyperfine couplings were a median of 22% from 9 measured ones. That missed our marks, but beat predicting no change between like cases."], "members": [{"member": "25%: a vacancy of O, with amorphous InGa₃Zn₂O₈", "note": "In HSE06 these two charges are never the lowest together. In HSE06's charge +4 the passivant has left the vacancy's neighbours, and bonds only to O217 and O212. That charge's energies and levels are those of the open vacancy with the passivant beside it. In HSE06's charge +3 the passivant has left the vacancy's neighbours, and bonds only to O196 and O71. That charge's energies and levels are those of the open vacancy with the passivant beside it. Bare: In charge +1 the atoms ended in different forms in HSE06 and r²SCAN, so part of their difference is one of structure. With the passivant: In charge +3 the atoms ended in different forms in HSE06 and r²SCAN, so part of their difference is one of structure.", "HSE06": 5.82, "HISS": 6.53, "TASK": 5.0, "r²SCAN": 4.7}, {"member": "75%: a vacancy of O, with amorphous In₃GaZn₂O₈", "note": "In HSE06 these two charges are never the lowest together. In HSE06's charge +4 the passivant has left the vacancy's neighbours, and bonds only to O205 and O212. That charge's energies and levels are those of the open vacancy with the passivant beside it. Bare: In r²SCAN charge +2 lies 0.52 eV lower, by its relaxation alone, once the defect has moved to a site nearby, which isn't counted here. ", "HSE06": 5.42, "HISS": 6.03, "TASK": 4.49, "r²SCAN": 4.32}], "agreement": {"margin": 0.05, "HISS against HSE06": {"on_each_member's_sign": {"agree": 2, "disagree": 0}, "on_each_pair's_order": {"agree": 1, "disagree": 0}, "mean_difference": 0.66, "mean_absolute_difference_as_percent_of_the_mean_size": 11.7, "mean_absolute_difference_in_changes_between_members_as_percent_of_their_mean_size": 25.0}, "TASK against HSE06": {"on_each_member's_sign": {"agree": 2, "disagree": 0}, "on_each_pair's_order": {"agree": 1, "disagree": 0}, "mean_difference": -0.875, "mean_absolute_difference_as_percent_of_the_mean_size": 15.6, "mean_absolute_difference_in_changes_between_members_as_percent_of_their_mean_size": 27.5}, "r²SCAN against HSE06": {"on_each_member's_sign": {"agree": 2, "disagree": 0}, "on_each_pair's_order": {"agree": 1, "disagree": 0}, "mean_difference": -1.11, "mean_absolute_difference_as_percent_of_the_mean_size": 19.8, "mean_absolute_difference_in_changes_between_members_as_percent_of_their_mean_size": 5.0}}}, {"quantity": "the level +2/0 with the passivant, in eV over the valence edge of the material that each member names", "methods_and_checks": ["Plane-wave PAW DFT, with waves that fade out about a cutoff of 510 eV and end at 561, the one k-point (¼, ¼, ¼) and 0.01 eV of Gaussian smearing. The meta-GGA r²SCAN and the screened hybrid HSE06 each relaxed all the atoms, at a fixed lattice. The learned potential PET-MAD proposed the forms. Each defect is in its lowest held charge, and a group such as OH is whole unless a note says otherwise. A layer's band edges are calculated apart, in the same functional on a k-mesh, and lined up by the potential at its inner atoms. They are the bulk material's, and lack a thin layer's confinement, though a monolayer's are those of the lone sheet. A crystal's have r²SCAN's shift from spin–orbit coupling, which nothing else has, and a glass's lie in the tails of its bands. Against 10 measured activation energies of H₂'s reaction with dangling bonds and of the H's loss, with zero-point terms, HSE06 was 0.35 eV off on average (16% of their size). That missed our marks, but beat predicting no change between like cases. The others' mean misses were: HISS 0.36 eV (17%), r²SCAN 0.39 eV (18%). At the Si and Ge of a channel, its barriers counted from H₂ in the gas were on average 0.33 eV too low (21%), and its energies to free an H atom 0.48 eV too high (18%). Some of the measured barriers count from H₂ dissolved in the oxide, which could move that first error by 0.1 eV (6%) either way. Those are all in Si, SiGe, SiC or SiO₂, and no other material's, passivant's or step's energy was checked. r²SCAN's anharmonic X–H stretches were on average 2.6% from 12 measured ones, some of them on free surfaces. That failed our check, as it did no better between like cases than predicting no change. Against 10 measured levels of dangling bonds at Si and SiC under SiO₂, HSE06 was 0.58 eV off on average (28% of the gap). That failed our check, as it did no better between like cases than predicting no change. On Si its +1/0 levels were on average 0.31 eV too low (28%), and its 0/−1 levels 0.13 eV too high (12%). On SiC those of a C adatom over a second-layer C, which may not be the measured centre, were 2.01 eV too high (62%). Against 46 measured levels of main-group defects in bulk crystals, placed in the middle of such stacks' channels, HSE06 gave a value for 43, and was 0.13 eV off on average (7% of the gap). That missed our marks, but beat predicting no change between like cases. Against 24 measured levels of transition metals placed likewise, HSE06 was 0.18 eV off on average (13% of the gap). That passed our check. Against 9 measured levels in insulators, which are less surely assigned, HSE06 gave a value for 7, and was 0.54 eV off on average (8% of the insulator's calculated gap), mostly too low. That missed our marks, but beat predicting no change between like cases. Against 36 measured valence offsets at insulators, HSE06 was 0.73 eV off on average (36% of their size), mostly too low. That missed our marks, but beat predicting no change between like cases. HSE06's isotropic hyperfine couplings were a median of 22% from 9 measured ones. That missed our marks, but beat predicting no change between like cases."], "members": [{"member": "25%: a vacancy of O, with amorphous InGa₃Zn₂O₈", "note": "In HSE06's charge +4 the passivant has left the vacancy's neighbours, and bonds only to O217 and O212. That charge's energies and levels are those of the open vacancy with the passivant beside it. In HSE06's charge +3 the passivant has left the vacancy's neighbours, and bonds only to O196 and O71. That charge's energies and levels are those of the open vacancy with the passivant beside it. Bare: In charge +1 the atoms ended in different forms in HSE06 and r²SCAN, so part of their difference is one of structure. With the passivant: In charge +3 the atoms ended in different forms in HSE06 and r²SCAN, so part of their difference is one of structure.", "HSE06": 3.91, "HISS": 4.57, "TASK": 2.96, "r²SCAN": 2.94}, {"member": "75%: a vacancy of O, with amorphous In₃GaZn₂O₈", "note": "In HSE06's charge +4 the passivant has left the vacancy's neighbours, and bonds only to O205 and O212. That charge's energies and levels are those of the open vacancy with the passivant beside it. Bare: In r²SCAN charge +2 lies 0.52 eV lower, by its relaxation alone, once the defect has moved to a site nearby, which isn't counted here. ", "HSE06": 3.46, "HISS": 4.05, "TASK": 2.5, "r²SCAN": 2.5}], "agreement": {"margin": 0.05, "HISS against HSE06": {"on_each_member's_sign": {"agree": 2, "disagree": 0}, "on_each_pair's_order": {"agree": 1, "disagree": 0}, "mean_difference": 0.625, "mean_absolute_difference_as_percent_of_the_mean_size": 17.0, "mean_absolute_difference_in_changes_between_members_as_percent_of_their_mean_size": 15.6}, "TASK against HSE06": {"on_each_member's_sign": {"agree": 2, "disagree": 0}, "on_each_pair's_order": {"agree": 1, "disagree": 0}, "mean_difference": -0.955, "mean_absolute_difference_as_percent_of_the_mean_size": 25.9, "mean_absolute_difference_in_changes_between_members_as_percent_of_their_mean_size": 2.2}, "r²SCAN against HSE06": {"on_each_member's_sign": {"agree": 2, "disagree": 0}, "on_each_pair's_order": {"agree": 1, "disagree": 0}, "mean_difference": -0.965, "mean_absolute_difference_as_percent_of_the_mean_size": 26.2, "mean_absolute_difference_in_changes_between_members_as_percent_of_their_mean_size": 2.2}}}, {"quantity": "the level +1/0 with the passivant, in eV over the valence edge of the material that each member names", "methods_and_checks": ["Plane-wave PAW DFT, with waves that fade out about a cutoff of 510 eV and end at 561, the one k-point (¼, ¼, ¼) and 0.01 eV of Gaussian smearing. The meta-GGA r²SCAN and the screened hybrid HSE06 each relaxed all the atoms, at a fixed lattice. The learned potential PET-MAD proposed the forms. Each defect is in its lowest held charge, and a group such as OH is whole unless a note says otherwise. A layer's band edges are calculated apart, in the same functional on a k-mesh, and lined up by the potential at its inner atoms. They are the bulk material's, and lack a thin layer's confinement, though a monolayer's are those of the lone sheet. A crystal's have r²SCAN's shift from spin–orbit coupling, which nothing else has, and a glass's lie in the tails of its bands. Against 10 measured activation energies of H₂'s reaction with dangling bonds and of the H's loss, with zero-point terms, HSE06 was 0.35 eV off on average (16% of their size). That missed our marks, but beat predicting no change between like cases. The others' mean misses were: HISS 0.36 eV (17%), r²SCAN 0.39 eV (18%). At the Si and Ge of a channel, its barriers counted from H₂ in the gas were on average 0.33 eV too low (21%), and its energies to free an H atom 0.48 eV too high (18%). Some of the measured barriers count from H₂ dissolved in the oxide, which could move that first error by 0.1 eV (6%) either way. Those are all in Si, SiGe, SiC or SiO₂, and no other material's, passivant's or step's energy was checked. r²SCAN's anharmonic X–H stretches were on average 2.6% from 12 measured ones, some of them on free surfaces. That failed our check, as it did no better between like cases than predicting no change. Against 10 measured levels of dangling bonds at Si and SiC under SiO₂, HSE06 was 0.58 eV off on average (28% of the gap). That failed our check, as it did no better between like cases than predicting no change. On Si its +1/0 levels were on average 0.31 eV too low (28%), and its 0/−1 levels 0.13 eV too high (12%). On SiC those of a C adatom over a second-layer C, which may not be the measured centre, were 2.01 eV too high (62%). Against 46 measured levels of main-group defects in bulk crystals, placed in the middle of such stacks' channels, HSE06 gave a value for 43, and was 0.13 eV off on average (7% of the gap). That missed our marks, but beat predicting no change between like cases. Against 24 measured levels of transition metals placed likewise, HSE06 was 0.18 eV off on average (13% of the gap). That passed our check. Against 9 measured levels in insulators, which are less surely assigned, HSE06 gave a value for 7, and was 0.54 eV off on average (8% of the insulator's calculated gap), mostly too low. That missed our marks, but beat predicting no change between like cases. Against 36 measured valence offsets at insulators, HSE06 was 0.73 eV off on average (36% of their size), mostly too low. That missed our marks, but beat predicting no change between like cases. HSE06's isotropic hyperfine couplings were a median of 22% from 9 measured ones. That missed our marks, but beat predicting no change between like cases."], "members": [{"member": "25%: a vacancy of O, with amorphous InGa₃Zn₂O₈", "note": "In HSE06 these two charges are never the lowest together. In HSE06's charge +4 the passivant has left the vacancy's neighbours, and bonds only to O217 and O212. That charge's energies and levels are those of the open vacancy with the passivant beside it. In HSE06's charge +3 the passivant has left the vacancy's neighbours, and bonds only to O196 and O71. That charge's energies and levels are those of the open vacancy with the passivant beside it. Bare: In charge +1 the atoms ended in different forms in HSE06 and r²SCAN, so part of their difference is one of structure. With the passivant: In charge +3 the atoms ended in different forms in HSE06 and r²SCAN, so part of their difference is one of structure.", "HSE06": 1.99, "HISS": 2.61, "TASK": 0.92, "r²SCAN": 1.18}, {"member": "75%: a vacancy of O, with amorphous In₃GaZn₂O₈", "note": "In HSE06 these two charges are never the lowest together. In HSE06's charge +4 the passivant has left the vacancy's neighbours, and bonds only to O205 and O212. That charge's energies and levels are those of the open vacancy with the passivant beside it. Bare: In r²SCAN charge +2 lies 0.52 eV lower, by its relaxation alone, once the defect has moved to a site nearby, which isn't counted here. ", "HSE06": 1.5, "HISS": 2.07, "TASK": 0.51, "r²SCAN": 0.67}], "agreement": {"margin": 0.05, "HISS against HSE06": {"on_each_member's_sign": {"agree": 2, "disagree": 0}, "on_each_pair's_order": {"agree": 1, "disagree": 0}, "mean_difference": 0.595, "mean_absolute_difference_as_percent_of_the_mean_size": 34.1, "mean_absolute_difference_in_changes_between_members_as_percent_of_their_mean_size": 10.2}, "TASK against HSE06": {"on_each_member's_sign": {"agree": 2, "disagree": 0}, "on_each_pair's_order": {"agree": 1, "disagree": 0}, "mean_difference": -1.03, "mean_absolute_difference_as_percent_of_the_mean_size": 59.0, "mean_absolute_difference_in_changes_between_members_as_percent_of_their_mean_size": 16.3}, "r²SCAN against HSE06": {"on_each_member's_sign": {"agree": 2, "disagree": 0}, "on_each_pair's_order": {"agree": 1, "disagree": 0}, "mean_difference": -0.82, "mean_absolute_difference_as_percent_of_the_mean_size": 47.0, "mean_absolute_difference_in_changes_between_members_as_percent_of_their_mean_size": 4.1}}}]}